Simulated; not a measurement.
{"formula": "Sr5Mo2N7", "space_group": "P-1", "property": "point defect", "of": {"defect": "O on N's site", "site": ["N", "2i", 0.4672, 0.3465, 0.4223]}, "method": {"name": "HSE06 supercell at one k-point, with the atoms held where r²SCAN left them after a search in PBEsol, and corrected for its size", "program": "VASP 6.6.1, with our DFT code for the band gap and the permittivities, and pydefect 0.10.1 for the correction"}, "notes": ["Only the nearest neighbours are listed, so longer bonds may be left out.", "The remaining notes are on the crystal's structure and ground state.", "The gap in r²SCAN is typically 20 to 30% too narrow, by our tests."], "caution": "Some of these results are doubtful; see the notes after them.", "structure": {"cell": {"a": 6.453, "b": 9.26, "c": 9.316, "alpha": 64.71, "beta": 83.38, "gamma": 89.38}, "sites": [["Sr", "2i", 0.0959, 0.2087, 0.4241], ["Sr", "2i", 0.2057, 0.4158, 0.6483], ["Sr", "2i", 0.237, 0.0115, 0.0595], ["Sr", "2i", 0.3473, 0.5904, 0.1746], ["Sr", "2i", 0.3972, 0.845, 0.7383], ["Mo", "2i", 0.0783, 0.3563, 0.0252], ["Mo", "2i", 0.3802, 0.785, 0.4134], ["N", "2i", 0.0318, 0.5518, 0.8234], ["N", "2i", 0.0892, 0.8082, 0.9645], ["N", "2i", 0.15, 0.6729, 0.3989], ["N", "2i", 0.2694, 0.9491, 0.4584], ["N", "2i", 0.3476, 0.2991, 0.0514], ["N", "2i", 0.451, 0.1359, 0.783], ["N", "2i", 0.4672, 0.3465, 0.4223]], "relaxed_in": "r²SCAN", "starting_structure": "a measured one from the Crystallography Open Database"}, "values": {"host_band_gap_eV": 2.09, "stable_charges": null, "transition_levels": [{"charges": "+1/0", "above_valence_band_eV": null, "below_conduction_band_eV": null}, {"charges": "0/-1", "above_valence_band_eV": null, "below_conduction_band_eV": null}]}, "ground_state": {"method": "r²SCAN", "program": "our DFT code", "energy_above_hull_meV_per_atom": 0, "magnetic_order": "none"}, "notes_on_the_results": {"notes": ["Charges from +1 to −1 were calculated, in a supercell of 56 atoms whose images lie 9.9 Å apart. There, at one mean-value k-point, away from Γ, VASP relaxed twelve defect structures with PBEsol, and then, with r²SCAN, the best at each charge that the defect held. A relaxation stops, often at its first step in the second functional, once it is predicted to gain under 4 meV more in the first or 8 meV in the second, and that gain is counted. One that runs out of steps may have up to 50 meV left. The size correction (after Kumagai and Oba) uses a static permittivity of 12.0 to 18.0 by axis. Of three sites it is on the one that is lowest at a charge of +1, by 0.32 and 0.70 eV in PBEsol. Its other charges were started only there, and on another site its levels may differ. Of the seven sites that N has, only three were calculated.", "VASP then ran HSE06 on three of the defect's structures and on the perfect cell, with the atoms held. Those are the states that were stable in r²SCAN or might become so, and the hybrid hasn't tested any other charge. The valence-band top is the perfect cell's highest level, moved by r²SCAN's step from its k-point to the true top, and the gap of 2.1 eV is HSE06's by our DFT code.", "As the Fermi level rises through the gap, the defect's charge seems to go from +1 to 0, then −1. (+1/0) isn't settled: at a charge of 0, the study in r²SCAN, with self-interaction taken out, traps its electron, and the hybrid binds it less than that study does, and by under 0.6 eV if at all, on a structure from that study. Whatever that state's energy, the charges +1 and −1 cross 1.92 eV above the valence-band top and 0.17 eV below the conduction-band bottom, so the donor level is at least that deep. (0/−1) isn't settled: at a charge of 0, the study in r²SCAN, with self-interaction taken out, traps its electron, and the hybrid binds it less than that study does, and by under 0.6 eV if at all, on a structure from that study. The charge of −1 may not be stable at all, since the state at a charge of 0 may lie lower.", "Counting from the valence-band top, the study from r²SCAN's energies, in the same gap, has (+1/0) at 1.53 eV. That study's energy at a charge of 0 isn't plain r²SCAN's, whose self-interaction tends to spread a carrier. The trapped electron's energy is taken from its orbital, as calculated in the same structure without that carrier.", "At a charge of +1, it has 1 Mo at 1.93 Å, where N had 1 Mo at 1.88 Å. At a charge of −1, it has 4 Sr at 2.31 to 2.56 Å, where N had 1 Mo at 1.88 Å (of which 1 Mo is now 3.20 Å away), and lies 0.7 Å off the site.", "With self-interaction taken out, the study in r²SCAN traps an electron 0.56 eV from the conduction-band bottom, at a charge of 0. Methods can differ by half an eV or more on such a carrier, even on one structure.", "These further numbers aren't settled. A state at a charge of 0 isn't counted, since a carrier is bound less than in r²SCAN with its self-interaction taken out. If it is counted, then by HSE06's own states, at +1, 0 and −1, (+1/0) lies 0.28 eV below the conduction-band bottom, and (0/−1) lies 0.06 eV below the conduction-band bottom.", "No starting structure put a second electron into the first one's distortion, so a state with two may lie lower than any here, which would deepen its level or add one."], "on_the_method": {"known_error": "Twenty donors' levels were 0.13 eV from measured ones on average, but the eight deeper than 0.1 eV were 0.3 off and the worst 1.2."}}, "run_times": {"this_property": ["Our DFT code, r²SCAN single point (28 atoms, 24 k-points): 8 s on 16 vCPUs (AMD EPYC).", "Our DFT code, HSE06 single point with band energies (28 atoms, 36 k-points, bands at 2 k-points): 4.9 min on 32 vCPUs (AMD EPYC).", "Our DFT code, r²SCAN single point with band energies (28 atoms, 48 k-points, bands at 4 k-points): 15 s on 16 vCPUs (AMD EPYC).", "Our DFT code, r²SCAN DFPT Γ-point phonons, permittivity and Born charges with their ground state (28 atoms, 48 k-points, further k-points of its own for the field's response): 3.7 min on 16 vCPUs (AMD EPYC).", "pydefect, finite-size charge corrections, 22 runs: 2 to 3 s each on 4 vCPUs (AMD EPYC), summing to 49 s.", "Its runs, timed or not, include those on the perfect crystal, and the semilocal search for the defect's structures."]}}